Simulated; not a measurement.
{"formula": "La2Pt3ZnP4", "space_group": "P-4m2", "property": "electric field gradients and quadrupole couplings", "method": {"name": "r²SCAN", "program": "dft", "known_error": "In our tests on 74 crystals, 83 quadrupole couplings of various elements lay typically 10% from the measured ones, and within 25% four times in five, though small ones can be far off."}, "notes": ["The gradients are for atoms at rest. Vzz is the tensor's principal value of largest size. A coupling is the size of eQVzz/h, for the isotope's tabulated quadrupole moment Q (Stone, IAEA, INDC(NDS)-0833, 2021). A site's number counts its element's sites in the structure's order.", "Spin–orbit coupling is left out, which can move the gradients at and beside Pt. In our tests it moved some heavy elements' by next to nothing, and Bi's in Bi₂Se₃ by over half."], "caution": "Some of these results are doubtful; see the notes after them.", "structure": {"cell": {"a": 4.379, "c": 9.445}, "sites": [["La", "2g", 0, 0.5, 0.2539], ["Pt", "1a", 0, 0, 0], ["Pt", "2g", 0, 0.5, 0.6095], ["Zn", "1b", 0.5, 0.5, 0], ["P", "1c", 0.5, 0.5, 0.5], ["P", "1d", 0, 0, 0.5], ["P", "2g", 0, 0.5, 0.8695]], "relaxed_in": "r²SCAN", "starting_structure": "a calculated one from the Alexandria database"}, "values": {"sites": {"La": {"Vzz_1e21_V_per_m2": 3.69, "asymmetry": 0.55, "Vzz_axis": "at right angles to c", "isotope": "139La", "quadrupole_coupling_size_MHz": 18.4, "highest_NQR_line_MHz": 3.81}, "Pt1": {"Vzz_1e21_V_per_m2": null}, "Pt2": {"Vzz_1e21_V_per_m2": null}, "Zn": {"Vzz_1e21_V_per_m2": -2.57, "asymmetry": 0.0, "isotope": "67Zn", "quadrupole_coupling_size_MHz": 7.59, "highest_NQR_line_MHz": 2.28}, "P1": {"Vzz_1e21_V_per_m2": -3.11, "asymmetry": 0.0}, "P2": {"Vzz_1e21_V_per_m2": -2.89, "asymmetry": 0.0}, "P3": {"Vzz_1e21_V_per_m2": -0.8, "asymmetry": 0.4}}}, "ground_state": {"method": "r²SCAN", "program": "dft", "energy_above_hull_meV_per_atom": 132, "magnetic_order": "none"}, "notes_on_the_results": {"notes": ["In 10²¹ V/m², Vzz comes out as −3.56 (asymmetry 0.00) at Pt1 and +5.19 (asymmetry 0.07) at Pt2. That isn't given as a value, since it's what is left of large parts that cancel, on which our codes have disagreed.", "At Zn, P1, P2 and P3, a coarser mesh of k-points may change the gradient by up to a quarter, or by 0.04 × 10²¹ V/m² where it is small."]}, "run_times": {"this_property": ["r²SCAN single point with electric field gradients (10 atoms, 2,028 k-points): 17 s on 16 vCPUs (Intel Xeon).", "r²SCAN single point with electric field gradients (10 atoms, 1,024 k-points): 71 s on 4 vCPUs (Intel Xeon).", "Together these used 9.3 vCPU-minutes."]}}